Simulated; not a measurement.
{"formula": "K2RuONI5", "space_group": "Pnma", "property": "band gap", "method": {"name": "HSE06, without phonons or spin–orbit coupling, but for the values that name the coupling", "program": "dft", "known_error": "In our tests on 13 compounds of Ru, Rh or Os without moments, to which it gave under 2.3 eV, HSE06's gap was always wider than the measured one, by 0.35 eV on average."}, "notes": ["HSE06's band edges were sought on its k-mesh, at points where the ground state's bands lie at or near their edges, and where its own levels pointed to a narrower gap. So a place that symmetry doesn't fix is usually taken from those bands, and is only rough.", "The change that spin–orbit coupling makes to the gap is from HSE06 made self-consistent with it.", "HSE06's band edges weren't searched for again with the coupling, so its gap with that may really be narrower.", "Coordinates of k are in the reciprocal axes of the conventional cell."], "caution": "The crystal's structure or ground state is in some doubt; see the notes after the results.", "structure": {"cell": {"a": 14.663, "b": 11.529, "c": 7.714}, "sites": [["K", "8d", 0.1415, 0.0006, 0.1537], ["Ru", "4c", 0.1081, 0.25, 0.6816], ["O", "4c", 0.4673, 0.25, 0.0757], ["N", "4c", 0.0195, 0.25, 0.535], ["I", "4c", 0.0017, 0.25, 0.9735], ["I", "4c", 0.2218, 0.25, 0.4001], ["I", "4c", 0.261, 0.25, 0.8877], ["I", "8d", 0.1104, 0.0129, 0.6879]], "relaxed_in": "r²SCAN+rVV10", "starting_structure": "a calculated one from the Materials Project"}, "values": {"band_gap_eV": 2.22, "gap_type": "indirect, but nearly direct", "valence_top_at": "near k = (0.39, 0, 0)", "conduction_bottom_at": "near k = (0, 0, 0.24)", "least_direct_gap_eV": 2.23, "least_direct_gap_at": "near k = (0, 0, 0.22)", "band_gap_with_spin_orbit_eV": 2.02, "gap_type_with_spin_orbit": "indirect", "least_direct_gap_with_spin_orbit_eV": 2.08}, "ground_state": {"method": "r²SCAN+rVV10", "program": "dft", "energy_above_hull_meV_per_atom": 59, "band_gap_eV": 1.56, "band_gap_with_spin_orbit_eV": 1.45, "magnetic_order": "none"}, "notes_on_the_results": {"notes": ["At their nearest, the two edges' k-points lie 0.26 Å⁻¹ apart.", "The remaining notes are on the crystal's structure and ground state.", "The ground state's band edges weren't searched for again with spin–orbit coupling, so its gap with that may be too wide."]}, "run_times": {"this_property": ["HSE06 single point with band energies, 2 runs (40 atoms, 4 k-points): 1.9 min (bands at 3 k-points) and 2.5 min (bands at 10 k-points) on 32 vCPUs (Intel Xeon).", "HSE06+SOC single point with band energies (40 atoms, 4 k-points, bands at 3 k-points): 25 min on 32 vCPUs (Intel Xeon).", "Together these used 15 vCPU-hours."]}}